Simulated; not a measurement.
{"formula": "GdRh4Cd", "space_group": "F-43m", "property": "electric field gradients and quadrupole couplings", "method": {"name": "r²SCAN", "program": "dft", "known_error": "In our tests on 74 crystals, none a known magnet or with a U, 83 quadrupole couplings lay typically 10% from the measured ones, but small ones can be far off, and in four salts with nearly degenerate d orbitals Fe's Mössbauer splittings were mostly 1.6 to 3 times too large."}, "notes": ["The gradients are for atoms at rest. Vzz is the tensor's principal value of largest size.", "Spin–orbit coupling is left out, which can move the gradients at and beside Gd. In our tests it moved some heavy elements' by next to nothing, and Bi's in Bi₂Se₃ by over half.", "The gradients are those of the magnetic state, whose order, uneven filling of the orbitals or slight distortion can give a site a gradient or an asymmetry that the structure's symmetry forbids. Where it makes a site's atoms differ, the largest is given.", "The remaining notes are on the crystal's structure and ground state.", "r²SCAN can choose the wrong magnetic order in a metal."], "values": {"sites": {"Gd": {"Vzz_1e21_V_per_m2": 0.0}, "Rh": {"Vzz_1e21_V_per_m2": -0.73, "asymmetry": 0.0, "Vzz_axis": "along ⟨111⟩"}, "Cd": {"Vzz_1e21_V_per_m2": 0.0}}}, "structure": {"cell": {"a": 7.421}, "sites": [["Gd", "4a", 0, 0, 0], ["Rh", "16e", 0.6244, 0.6244, 0.6244], ["Cd", "4c", 0.25, 0.25, 0.25]], "relaxed_in": "r²SCAN", "starting_structure": "a calculated one from the Open Quantum Materials Database"}, "ground_state": {"method": "r²SCAN", "program": "dft", "energy_above_hull_meV_per_atom": 1, "magnetic_order": "ferromagnetic"}, "notes_on_the_results": {"notes": ["Among the atoms of Rh, Vzz lies along 4 different directions."]}, "run_times": {"this_property": ["r²SCAN single point with electric field gradients (6 atoms, 16×16×16 k-mesh, spin-polarised): 66 s on 16 vCPUs (Intel Xeon).", "r²SCAN single point with electric field gradients (6 atoms, 12×12×12 k-mesh, spin-polarised): 2.4 min on 4 vCPUs (Intel Xeon).", "r²SCAN single point (6 atoms, 1,024 k-points, spin-polarised): 3.7 min on 4 vCPUs (Intel Xeon).", "Together these used 42 vCPU-minutes."]}}